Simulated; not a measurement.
{"formula": "Rb2TiTeSeS", "space_group": "C2/m", "property": "relaxed structure and formation energy", "method": {"name": "r²SCAN+rVV10", "program": "dft"}, "notes": ["The values with spin–orbit coupling rest on a further run, with no atom moved. All the others leave it out.", "The hull is built from a list of measured and predicted phases of these elements, in the same method. Most of those were relaxed by a learned potential and then loosely by DFT, which in a few left the potential's cell as it was.", "In our tests the cohesive energies of 22 transition metals missed by 0.4 eV per atom on average, and a compound carries its elements' errors in proportion.", "A label such as Rb1 counts that element's sites, in the structure's order.", "Our list of phases has no other structure of this formula, so none was compared.", "Without spin–orbit coupling, a narrow gap in r²SCAN+rVV10 of a compound of Sb, Te, Hg or Tl can be too wide as well as too narrow."], "values": {"formation_energy_eV_per_atom": -1.368, "energy_above_hull_meV_per_atom": 63, "cohesive_energy_eV_per_atom": 3.84, "band_gap_eV": 1.06, "gap_is_direct": false, "least_direct_gap_eV": 1.1, "density_g_per_cm3": 3.6, "volume_Å3_per_atom": 35.16, "magnetic_order": "none", "formation_energy_with_spin_orbit_eV_per_atom": -1.366, "band_gap_with_spin_orbit_eV": 1.0, "least_direct_gap_with_spin_orbit_eV": 1.04, "dimensions_of_bonding": 3, "is_polar": false, "nearest_neighbours_Å": {"Ti–S": 2.19, "Ti–Se": 2.46, "Ti–Te": 2.56, "Rb–S": 3.28}, "neighbours": {"Rb1": "2 S at 3.28 and 3.46 Å, 3 Te (1 at 3.61 and 2 at 3.66 Å) and 2 Se at 3.70 Å [distorted RbS₂Te₃Se₂ pentagonal bipyramid]", "Rb2": "3 S (1 at 3.39 and 2 at 3.68 Å), 2 Te at 3.65 and 3.73 Å and 2 Se at 3.86 Å [2 more Se at 4.42 Å]", "Ti": "1 S at 2.19 Å, 2 Se at 2.46 Å and 1 Te at 2.56 Å [TiSSe₂Te tetrahedron, angles 96 to 114°]", "Te": "1 Ti at 2.56 Å and 5 Rb at 3.61 to 3.73 Å", "Se": "2 Ti at 2.46 Å (84° apart) and 4 Rb (2 at 3.70 and 2 at 3.86 Å)", "S": "1 Ti at 2.19 Å and 5 Rb at 3.28 to 3.68 Å"}, "shortest_distances_of_other_pairs_Å": {"Ti–Ti": 3.27}, "lowest_mixture_of_other_formulas": [{"formula": "Rb2TiTeS2", "space_group": "Cmcm", "share_of_atoms": 0.5, "formation_energy_eV_per_atom": -1.489, "structure_is_from": "OQMD"}, {"formula": "Rb2TiTeSe2", "space_group": "Cmcm", "share_of_atoms": 0.5, "formation_energy_eV_per_atom": -1.372, "structure_is_by_analogy": true}], "energy_above_that_mixture_meV_per_atom": 63}, "structure": {"cell": {"a": 13.895, "b": 7.224, "c": 10.152, "beta": 124.1}, "sites": [["Rb", "4i", 0.0722, 0, 0.3644], ["Rb", "4i", 0.2918, 0, 0.1579], ["Ti", "4i", 0.3799, 0, 0.8215], ["Te", "4i", 0.3846, 0, 0.573], ["Se", "4g", 0, 0.2462, 0], ["S", "4i", 0.2048, 0, 0.7724]], "relaxed_in": "r²SCAN+rVV10", "before_relaxation": {"source": "a calculated one from the Open Quantum Materials Database", "space_group": "P-1", "cell": {"a": 7.386, "b": 7.937, "c": 9.227, "alpha": 74.07, "beta": 69.37, "gamma": 63.99}, "sites": [["Rb", "2i", 0.0797, 0.2205, 0.1313], ["Rb", "2i", 0.3023, 0.5625, 0.3379], ["Ti", "2i", 0.3698, 0.0622, 0.6749], ["Te", "2i", 0.3811, 0.8111, 0.921], ["Se", "2i", 0.2718, 0.9718, 0.4862], ["S", "2i", 0.1777, 0.3562, 0.7242]]}}, "notes_on_the_results": {"notes": ["DFT reaches this structure both by itself and after a learned potential has taken the relaxation's first steps. No distortion of lower symmetry was looked for, except any that an order of spins or orbitals brings, so the crystal may be unstable against one.", "The crystal's relaxation began in space group P-1 with 12 atoms in the primitive cell, and ended within 0.03 Å of the higher symmetry of space group C2/m.", "Through its 1 Te, 2 Se and 1 S, Ti shares an edge with 1 Ti. That count leaves out Rb.", "The formation energy is relative to bcc Rb, ω-Ti (lower in r²SCAN+rVV10 than its usual form), trigonal Te, trigonal Se and orthorhombic S₈.", "No lower state came from starting with parallel or opposed spins.", "The band gap is indirect, from the zone-boundary point k = (1, 0, 0) to Γ. The least direct gap lies at the zone-boundary point k = (1, 0, 0). Here k is in the reciprocal axes of the conventional cell."], "on_the_method": {"known_error": "On compounds with a large volume per atom in our tests, it missed measured formation enthalpies by 0.06 eV per atom and volumes by 1.7% on average. Its competing phases and elements may have used any of our builds. Put on one zero, their energies agreed within 0.13 meV per atom in nine of ten, but about one magnetic run in fifty ended in another state."}}, "run_times": {"relaxation_and_ground_state": ["The learned potential PET-MAD, first guess at the structure, which DFT may not use (12 atoms): 11 s on 4 vCPUs (Intel Xeon).", "r²SCAN+rVV10 single point, 2 runs (12 atoms, spin-polarised): 12 s (36 k-points) and 12 s (3×3×3 k-mesh) on 16 vCPUs (Intel Xeon).", "r²SCAN+rVV10 single point, 3 runs (12 atoms, 18 k-points): from 12 s (light settings) to 25 s (spin-polarised, light settings) on 4 vCPUs (Intel Xeon), summing to 56 s.", "r²SCAN+rVV10 relaxation, 4 runs (12 atoms): from 6 s (36 k-points, 2 steps) to 18 s (100 k-points, 2 steps) on 16 vCPUs (Intel Xeon), summing to 54 s.", "r²SCAN+rVV10 single point with band energies, 3 runs (12 atoms, 36 k-points): from 9 s (bands at 15 k-points) to 28 s (bands at 120 k-points) on 16 vCPUs (Intel Xeon), summing to 62 s.", "r²SCAN+rVV10+SOC single point with band energies (12 atoms, 18 k-points, bands at 12 k-points): 28 s on 16 vCPUs (Intel Xeon).", "Together these used 49 vCPU-minutes."]}}